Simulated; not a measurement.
{"formula": "Ba2ZnSn", "space_group": "Fm-3m", "property": "optical response and colour of a metal", "method": {"name": "r²SCAN", "program": "dft", "known_error": "In our tests on 21 metals, its reflectance near 633 nm missed the measured one by 4 percentage points in the median, but by 19 to 28 in copper, TiN and AuAl₂, and in an earlier test by 38 in VN."}, "notes": ["The spectrum is that of independent particles, without local fields or spin–orbit coupling. The free electrons' damping isn't calculated, but taken as 0.1 eV. The transitions between bands are smeared by 0.1 eV, and their lifetimes, which would smooth peaks and dips, are left out.", "A reflectance is a flat surface's at normal incidence, and the colour is that of its mirror reflection in daylight. They and ε are means over polarisations. The film is free-standing and has that mean ε, and the sunlight is AM1.5G. The sphere is far smaller than the wavelength, and a value for a range is a mean over photon energy."], "caution": "Some of these results are doubtful; see the notes after them.", "values": {"unscreened_plasma_energy_of_free_electrons_eV": null, "lowest_plasmon_eV": null, "interband_onset_eV": null, "reflectance_percent": {"450 nm": 65, "550 nm": 65, "633 nm": 56, "650 nm": 55}, "permittivity_at_633_nm": {"ε1": 0.02, "ε2": 23}, "interband_ε2": {"0.5 eV": 39, "0.75 eV": 63, "1 eV": 35, "1.25 eV": 28, "1.5 eV": 14, "2 eV": 23, "3 eV": 4.2, "5 eV": 4.4}, "colour_CIELAB": {"L*": 84, "a*": -7, "b*": -2, "C*": 7}, "sunlight_absorbed_by_an_opaque_piece_percent": 41, "daylight_through_a_10_nm_film_percent": 22, "absorption_of_a_small_sphere_in_water_um2_per_um3": {"400 to 700 nm": 26, "700 to 1350 nm": 6.2}, "mean_interband_ε2_from_800_to_2500_nm": 40}, "structure": {"cell": {"a": 8.376}, "sites": [["Ba", "8c", 0.25, 0.25, 0.25], ["Zn", "4a", 0, 0, 0], ["Sn", "4b", 0.5, 0.5, 0.5]], "relaxed_in": "r²SCAN", "starting_structure": "a calculated one from the Alexandria database"}, "ground_state": {"method": "r²SCAN", "program": "dft", "energy_above_hull_meV_per_atom": 98, "magnetic_order": "none"}, "notes_on_the_results": {"notes": ["In this method it is a semimetal, whose few free carriers depend on how the Fermi level is smeared. Their plasma energy comes out about 0.3 eV, which is too rough to count as a value, and the plasmon gets none either.", "Up to 8 eV, the mean ε₂ of the transitions between bands has local peaks of 82 at 0.7 eV, 23 at 2.0 eV and 8.3 at 4.6 eV. It is already over 1 at 0.3 eV, the lowest energy that is looked at, so no onset is given.", "Between 0.5 and 5 eV, a small sphere of it in water absorbs with its most prominent peak at 3.48 eV, where its cross-section for each volume is 106 μm² per μm³ and ε is −2.3 + 3.0i. The sphere's plasmon needs ε₁ near −3.5 and a small ε₂.", "The remaining notes are on the crystal's structure and ground state.", "The ground state's bands, in r²SCAN, touch or overlap only slightly, and that functional can close a real gap."]}, "run_times": {"this_property": ["r²SCAN single point with independent-particle optics (4 atoms, 6×6×6 k-mesh, 73 bands, k·p interpolation between the k-points): 19 s on 4 vCPUs (AMD EPYC)."]}}